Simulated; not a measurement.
{"fragment": "Ni(dmap)2", "formula": "NiC10H24N2O2", "abbreviations": {"dmap": "1-dimethylamino-2-propoxide, C5H12NO"}, "face": "NiAl(100)", "about": "Part of a network of reactions for the thermal atomic layer deposition of NiAl on itself. The slab was cut from the crystal at rev-vdW-DF2's lattice (a = 2.881 Å), and is 8.6 Å thick, with its lowest 57% of atoms held and Al outermost. In rev-vdW-DF2 its surface energy is 26% above that of the lowest face that was tried, (110), at chemical potentials midway between those of the film's equilibria with its two neighbouring solids. In rev-vdW-DF2's tests of this slab with Cl, CO and an adatom, a finer k-mesh than the energies' moved an energy of adsorption by up to 0.02 eV (1.4%), a wider cell (where the site was the same) by 0.007 eV (0.4%), and more held layers by 0.03 eV (1.9%), where the percentages are of those energies' mean size.", "method": "Plane-wave PAW DFT. rev-vdW-DF2 made the structures and vibrations, from starts that learned potentials proposed, and r²SCAN+rVV10, optB88-vdW and RPBE are single points on those structures. optB88-vdW is close kin to rev-vdW-DF2, so their agreement shows little, and RPBE has no dispersion, so it binds large fragments too weakly. A star marks what is adsorbed. Each fragment is alone in its cell on a clean face, where a film that grows is crowded and rough. Energies are electronic, with no zero-point energy unless they say so. The slab is Al72Ni54, with its lowest 72 atoms held, in a cell of 1.49 nm² by 27.5 Å, with a dipole correction. Its k-mesh is 2×2 shifted for structures and 3×3 shifted for energies, which are extrapolated from a Gaussian smearing of 0.2 eV. Each energy had a search for lower electronic states. rev-vdW-DF2's also tested for a magnet, and the other methods have spin only where it found one. Free molecules and solids were relaxed in rev-vdW-DF2 too, in cells and meshes of their own, and each method has one cutoff for them and the slab. Atoms count as bonded within 1.22 times the sum of their covalent radii plus 0.1 Å, and hollows of different stacking aren't told apart. Wavenumbers are with the slab held still, so by the reduced mass the stretch of a bond to one of its atoms is too low, by up to about half where that atom is much the lighter.", "search": "The learned potential PET-MAD relaxed 112 starts, which were made by bringing the free molecule down onto the face, so a form that lies behind a barrier isn't among them. It then tried 96 changes to the lowest. Another learned potential relaxed 144 more starts. DFT relaxed 3 of the proposed structures.", "known_errors": ["Against 9 binding energies of H, O and small molecules on Ru, Rh and Ir, derived from measurements, the mean absolute error was 0.33 eV (29% of the mean size) in rev-vdW-DF2, 0.49 (43%) in r²SCAN+rVV10, 0.33 (29%) in optB88-vdW and 0.29 (25%) in RPBE. In rev-vdW-DF2, all of them were too strong. RPBE's error is mostly that of NH₃ and two alkanes, which it binds too weakly or not at all. In rev-vdW-DF2, 7 differences between them of over 0.2 eV (0.61 on average) were 25% off, and 100% had the right sign. So rev-vdW-DF2 missed our pass mark (0.2 eV and 25%, with differences under 50% off and 85% right in sign). Trends between faces are barely tested. No measured case had a halogen, a precursor or a large ligand, or was on Mo or a compound.", "In all 26 whole reactions that were checked against tabulated enthalpies (of metal halides, carbonyls and RuO₄), all four methods put the way from the gaseous precursor to the film too far uphill, by a mean 1.6 to 1.9 eV a molecule (47% to 57% of the mean size). Their spread doesn't show this error, and how it's shared among the steps is unknown.", "A random 75 early fragments were searched again, about three times as hard and from another seed. In rev-vdW-DF2 that found a state over 0.1 eV lower (3% of a mean formation energy) in 6 of them, by at most 0.8 eV. The larger ones among them had had about 50 to 65 starts on PET-MAD, where later ones have 112."], "first_starts_that_became_something_else_on_PET-MAD": {"Ni(dmap)* + dmap*": 3}, "adsorption_energy_eV": {"reaction": "Ni(dmap)2(g) → Ni(dmap)2*", "rev-vdW-DF2": -5.77, "r²SCAN+rVV10": -5.92, "optB88-vdW": -5.98, "RPBE": -3.58, "range": "2.40 eV, 45% of their mean size (0.21 eV without RPBE)", "signs": "agree"}, "formation_energy_eV": {"reaction": "Ni(solid) + 10 CH4(g) + 2 H2O(g) + 2 NH3(g) → Ni(dmap)2* + 13 H2(g)", "rev-vdW-DF2": 4.05, "r²SCAN+rVV10": 4.9, "optB88-vdW": 3.57, "RPBE": 9.0, "range": "5.43 eV, 101% of their mean size (1.33 eV without RPBE)", "signs": "agree"}, "desorption": {"about": "Whole, by detailed balance with an ideal gas, assuming that every collision sticks with no barrier, on 15 sites a nm². It may react sooner. The adsorbate's atoms vibrate harmonically on a rigid slab, with imaginary modes and those under 50 cm⁻¹ raised to that, which understates the entropy of what is loosely bound.", "°C": [200, 300, 400], "rev-vdW-DF2_zero_point_change_on_adsorbing_eV": -0.01, "free_energy_of_adsorption_at_10_Pa_eV": {"rev-vdW-DF2": [-4.29, -3.99, -3.7], "r²SCAN+rVV10": [-4.44, -4.14, -3.85], "optB88-vdW": [-4.51, -4.21, -3.91], "RPBE": [-2.1, -1.8, -1.51]}, "log10_rate_constant_per_s": {"rev-vdW-DF2": [-42.0, -31.5, -24.1], "r²SCAN+rVV10": [-43.6, -32.8, -25.2], "optB88-vdW": [-44.3, -33.4, -25.7], "RPBE": [-18.7, -12.2, -7.7], "range": [25.6, 21.2, 18.0], "range_without_RPBE": [2.3, 1.9, 1.6]}}, "in_rev-vdW-DF2": {"bonded": "Ni to 4 Al and 1 Ni; O to 1 Al; N to 1 Al; O to 2 Al", "bonds_to_the_slab_Å": {"Ni1–Al(s)": [2.31, 2.45, 2.45, 2.6], "Ni1–Ni(s)": [2.66], "O8–Al(s)": [1.79], "N12–Al(s)": [2.22], "O27–Al(s)": [1.9, 2.0]}, "own_bonds_Å": {"C2–C6": 1.53, "C6–O8": 1.41, "C6–C9": 1.53, "C9–N12": 1.5, "N12–C13": 1.49, "N12–C17": 1.49, "C21–C25": 1.53, "C25–O27": 1.44, "C25–C28": 1.53, "Ni1–N31": 2.05, "C28–N31": 1.49, "N31–C32": 1.48, "N31–C36": 1.48}, "bader_charge_e": -2.88, "bader_charges_e": {"Ni1": -0.93, "C2": 0.01, "C6": 0.57, "O8": -1.35, "C9": 0.26, "N12": -1.09, "C13": 0.27, "C17": 0.26, "C21": 0.02, "C25": 0.48, "O27": -1.42, "C28": 0.29, "N31": -0.92, "C32": 0.28, "C36": 0.29}, "work_function_eV": {"clean": 4.24, "with_it": 2.72}, "d_band_centre_of_the_bonded_atoms_when_clean_eV": -1.97, "largest_move_of_a_slab_atom_Å": 0.19, "wavenumbers_cm-1": "45 71 75 82 84 115 120 129 152 159 165 176 191 203 205 211 220 226 232 234 258 264 285 305 320 337 347 354 356 380 408 443 470 478 490 495 519 541 549 803 819 838 862 890 900 916 926 970 980 996 997 1047 1058 1063 1075 1082 1084 1113 1127 1149 1157 1161 1164 1211 1211 1262 1273 1284 1304 1324 1344 1350 1351 1361 1364 1376 1383 1399 1402 1413 1417 1420 1422 1424 1427 1428 1432 1436 1438 1440 1443 1448 1457 2814 2838 2857 2863 2879 2879 2888 2899 2915 2924 2926 2956 2975 2977 2982 2983 2993 2993 3006 3008 3021 3025 3034 3093", "poses_and_their_eV_above_it_on_the_structures_mesh": [["Ni to 4 Al and 1 Ni; O to 1 Al; N to 1 Al; O to 2 Al", 0.0], ["Ni to 4 Al and 1 Ni; O to 1 Al; N to 1 Al; O to 2 Al", 0.31], ["Ni to 4 Al and 1 Ni; O to 1 Al; N to 1 Al; O to 2 Al", 0.67]], "structure_Å": "Ni1 0.00 0.00 1.36; C2 3.21 -1.44 3.50; H3 3.79 -1.98 2.75; H4 2.23 -1.93 3.58; H5 3.72 -1.51 4.47; C6 3.02 0.02 3.09; H7 2.52 0.56 3.92; O8 2.21 0.17 1.95; C9 4.40 0.67 2.93; H10 4.86 0.69 3.94; H11 5.05 0.05 2.28; N12 4.43 2.06 2.39; C13 3.34 2.89 2.97; H14 3.39 2.84 4.07; H15 3.47 3.93 2.65; H16 2.37 2.52 2.61; C17 5.72 2.66 2.83; H18 5.75 2.68 3.94; H19 5.81 3.69 2.45; H20 6.56 2.06 2.45; C21 -1.71 4.16 3.48; H22 -0.73 4.57 3.78; H23 -2.32 3.99 4.38; H24 -2.22 4.92 2.86; C25 -1.53 2.87 2.69; H26 -2.54 2.48 2.42; O27 -0.86 3.20 1.46; C28 -0.78 1.84 3.53; H29 0.29 2.09 3.53; H30 -1.15 1.94 4.57; N31 -0.92 0.41 3.15; C32 -2.34 -0.01 3.20; H33 -2.94 0.51 2.44; H34 -2.76 0.21 4.21; H35 -2.41 -1.09 3.00; C36 -0.22 -0.41 4.17; H37 -0.25 -1.46 3.87; H38 0.82 -0.08 4.26; H39 -0.72 -0.29 5.15; Ni(s) 0.34 0.05 -1.28; Al(s) 2.31 -0.02 0.17; Al(s) -1.80 -0.01 -0.10; Al(s) 0.22 -2.07 0.07; Al(s) 0.15 2.11 0.12; Al(s) 4.35 2.09 0.17; Al(s) -1.73 4.05 -0.01"}, "run_times": ["a search for a fragment's poses with the learned potential PET-MAD (165 atoms): 1,533 s on 16 vCPUs (Intel Xeon).", "relaxations with a learned potential, and not DFT (165 atoms): 46 s on one shared H100.", "rev-vdW-DF2 relaxation of a slab, 4 runs (126 to 165 atoms): 69 to 1,575 s each on 16 vCPUs (AMD EPYC, Intel Xeon).", "rev-vdW-DF2 single point on a slab, with a search for lower electronic states, 3 runs (126 to 165 atoms): 41 to 745 s each on 16 vCPUs (AMD EPYC).", "r²SCAN+rVV10 single point on a slab, with a search for lower electronic states, 2 runs (126 to 165 atoms): 311 to 1,091 s each on 16 vCPUs (Intel Xeon).", "optB88-vdW single point on a slab, with a search for lower electronic states, 2 runs (126 to 165 atoms): 123 to 259 s each on 16 vCPUs (AMD EPYC, Intel Xeon).", "RPBE single point on a slab, with a search for lower electronic states, 2 runs (126 to 165 atoms): 98 to 196 s each on 16 vCPUs (Intel Xeon).", "rev-vdW-DF2 force constants of an adsorbate by finite differences in the DFT code, 7 runs (165 atoms): 842 to 2,892 s each on 16 vCPUs (AMD EPYC, Intel Xeon)."]}